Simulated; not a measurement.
{"formula": "PdAg6Au12", "space_group": "R-3", "property": "orbital make-up of the electronic states", "method": {"name": "r²SCAN, with Löwdin's projections of the states", "program": "our DFT code", "known_error": "In our tests on 61 crystals, our DFT code and VASP agreed within 0.05 eV on a centre and 1 point on a share nine times in ten, but another choice of orbitals often changes a share by 10 to 60% of itself, and typically moves a centre by 0.1 eV, or by 0.3 for an early metal's d and 0.7 for a metal's p."}, "notes": ["Our DFT code projects the states on free atoms' orbitals, made orthogonal by Löwdin's method, and our own script averages over energy, so counts and shares are approximate.", "A shell's centre is the mean energy of the middle 80% of its filled states, over all its element's atoms, and its marks are the means around their 10% and 90% points. Its count includes its share of the bonds, so a formally empty shell has one too.", "Energies are from the Fermi level, and states are counted down to −12 eV. A shell may have gaps between its marks, so its centre is a mean and needn't be a level. Weight in a distant band can pull a mark far out, and the centre too.", "Densities of states are of both spins, and are converged to about 5%, except beside narrow peaks and in dips. Those at the Fermi level are averaged over about 0.1 eV, so beside a steep edge they take in its tail.", "These states are calculated without spin–orbit coupling, which would split Au 5d."], "caution": "Some of these results are doubtful; see the notes after them.", "values": {"filled_shells": {"Pd 4d": {"electrons_per_atom": 9.5, "centre_eV": -2.12, "lower_mark_eV": -4.7, "upper_mark_eV": -1.1}, "Ag 4d": {"electrons_per_atom": 9.9, "centre_eV": -4.6, "lower_mark_eV": -6.2, "upper_mark_eV": -2.9}, "Au 5d": {"electrons_per_atom": 9.8, "centre_eV": -4.3, "lower_mark_eV": -6.3, "upper_mark_eV": -2.4}}, "states_at_the_fermi_level_per_eV_per_atom": 0.28, "mean_states_per_eV_per_atom_in_ranges_from_the_fermi_level": {"−1.5 to 0 eV": 0.31, "−0.3 to 0 eV": 0.27, "0 to 0.3 eV": 0.27, "0 to 1.5 eV": 0.26}, "shares_at_the_fermi_level_percent": {"Au 5d": 19, "Pd 4d": 6, "Ag 4d": 5, "the rest": 70}, "states_at_the_fermi_level_per_eV_per_atom_of_its_element": {"Pd 4d": 0.31, "Ag 4d": 0.045, "Au 5d": 0.087}}, "structure": {"cell": {"a": 12.624, "c": 7.141}, "sites": [["Pd", "3a", 0, 0, 0], ["Ag", "18f", 0.0177, 0.1395, 0.6662], ["Au", "18f", 0.0346, 0.2802, 0.3305], ["Au", "18f", 0.0728, 0.5613, 0.6687]], "relaxed_in": "r²SCAN", "starting_structure": "a calculated one from the Alexandria database"}, "ground_state": {"method": "r²SCAN", "program": "our DFT code", "energy_above_hull_meV_per_atom": 16, "magnetic_order": "none"}, "notes_on_the_results": {"notes": ["Within 1.5 eV of the Fermi level the density of states, per eV and atom and averaged over about 0.1 eV, is highest (0.77) at the lower end of that range. Within 1.5 eV of the Fermi level it is lowest (0.24) at +0.90 eV.", "The rest of the states lies in shells that aren't named, such as most elements' outer s, or in no orbital, as between the atoms. At the Fermi level it is so large that the named shells are a poor description. Most metals' empty p shells aren't projected on, so their neighbours' counts and shares take in part of that weight."]}, "run_times": {"this_property": ["Our DFT code, r²SCAN single point with density of states (19 atoms, 6×6×6 k-mesh, 11×11×11 k-mesh for the density of states): 2.7 min on 16 vCPUs (Intel Xeon)."]}}